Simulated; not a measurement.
{"formula": "BaCu2Si3", "space_group": "Cmcm", "property": "optical response and colour of a metal", "method": {"name": "r²SCAN", "program": "dft", "known_error": "In our tests on 21 metals, its reflectance near 633 nm missed the measured one by 4 percentage points in the median, but by 19 to 28 in copper, TiN and AuAl₂, and in an earlier test by 38 in VN."}, "notes": ["The spectrum is that of independent particles, without local fields or spin–orbit coupling. The free electrons' damping isn't calculated, but taken as 0.1 eV. The transitions between bands are smeared by 0.1 eV, and their lifetimes, which would smooth peaks and dips, are left out.", "A reflectance is a flat surface's at normal incidence, and the colour is that of its mirror reflection in daylight. They and ε are means over polarisations. The film is free-standing and has that mean ε, and the sunlight is AM1.5G. The sphere is far smaller than the wavelength, and a value for a range is a mean over photon energy. The dip is the lowest clear local minimum from 390 to 750 nm, and its place is only rough.", "r²SCAN puts the filled d bands of Cu too high, so any transitions from them begin too low, in a true metal by some tenths of an eV.", "The lowest plasmon is taken as the first energy at which ε₁ rises through zero with an ε₂ under 2, or under 5 if that zero is sharp. The strongest peak of energy loss can lie far higher. Over 8 eV ε₁ often grazes zero, so the plasmon can be many eV wide, and another zero could have counted. Its energy hasn't been tested against measurement."], "structure": {"cell": {"a": 7.691, "b": 9.656, "c": 6.142}, "sites": [["Ba", "4c", 0, 0.1976, 0.25], ["Cu", "8e", 0.3371, 0, 0], ["Si", "4c", 0, 0.6527, 0.25], ["Si", "8g", 0.1491, 0.8842, 0.25]], "relaxed_in": "r²SCAN", "starting_structure": "a calculated one from the Alexandria database"}, "values": {"unscreened_plasma_energy_of_free_electrons_eV": 3.69, "least_unscreened_plasma_energy_over_polarisations_eV": 2.8, "polarisation_of_plasmon_and_onset": "along b", "lowest_plasmon_eV": 13.52, "interband_onset_eV": null, "reflectance_percent": {"450 nm": 46, "550 nm": 49, "633 nm": 51, "650 nm": 51}, "permittivity_at_633_nm": {"ε1": 2.1, "ε2": 17}, "dip_in_reflectance": {"wavelength_nm": 440, "reflectance_percent": 46}, "interband_ε2": {"0.5 eV": 33, "0.75 eV": 23, "1 eV": 18, "1.25 eV": 22, "1.5 eV": 25, "2 eV": 17, "3 eV": 15, "5 eV": 7.0}, "colour_CIELAB": {"L*": 75, "a*": 1, "b*": 3, "C*": 3}, "sunlight_absorbed_by_an_opaque_piece_percent": 47, "daylight_through_a_10_nm_film_percent": 27, "width_of_hyperbolic_range_eV": 0.0, "absorption_of_a_small_sphere_in_water_um2_per_um3": {"400 to 700 nm": 15, "700 to 1350 nm": 5.6}, "mean_interband_ε2_from_800_to_2500_nm": 23}, "ground_state": {"method": "r²SCAN", "program": "dft", "energy_above_hull_meV_per_atom": 82, "magnetic_order": "none"}, "notes_on_the_results": {"notes": ["The free electrons' plasma energy is 3.69 eV (2.8 along a, 4.1 along b and 4.0 along c). The plasmon is given for light polarised along b, where the crystal conducts best. That polarisation's ε₁ first rises through zero at 0.88 eV, but with an ε₂ of 22 that is too damped to count as a plasmon. The lowest zero that is sharp, or has little loss, is the plasmon at 13.52 eV.", "Up to 8 eV, the mean ε₂ of the transitions between bands has a local peak of 24 at 1.4 eV. For light polarised along b, the ε₂ of the transitions between bands is already over 1 at 0.3 eV, the lowest energy that is looked at, so no onset is given. A clear window, in which it stays under 1 just above the plasmon, is looked for only where the plasmon lies under 5 eV.", "At 633 nm, by axis, ε is 10 + 17i along a, −3.7 + 20i along b and −0.35 + 16i along c. Depending on the polarisation, it reflects 46% along a, 57% along b and 50% along c, a contrast of 12 points by the unrounded values.", "The absorption of a small sphere of it in water has no strong, clear peak between 0.5 and 5 eV, but rises to 76 μm² per μm³ by 5 eV. The sphere's plasmon needs ε₁ near −3.5 and a small ε₂.", "From 1.55 eV to 2.55 eV, ε₁ is negative for one polarisation and positive for another, and that is the widest of several such stretches. But to count as hyperbolic it has to be larger in size than ε₂ in both, and no such range is 0.05 eV wide. Within that stretch it comes nearest at 1.84 eV, where ε is 9.8 + 16i along a, −4.7 + 22i along b and −0.01 + 17i along c."]}, "run_times": {"this_property": ["r²SCAN single point with independent-particle optics (12 atoms, 240 k-points, 120-point k-mesh for the optics, 138 bands, k·p interpolation between the k-points): 1.7 min on 4 vCPUs (AMD EPYC)."]}}